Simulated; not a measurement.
{"formula": "La3Zn2As6", "space_group": "C2/m", "property": "electric field gradients and quadrupole couplings", "method": {"name": "r²SCAN", "program": "dft", "known_error": "In our tests on 74 crystals, 83 quadrupole couplings of various elements lay typically 10% from the measured ones, and within 25% four times in five, though small ones can be far off."}, "notes": ["The gradients are for atoms at rest. Vzz is the tensor's principal value of largest size. A coupling is the size of eQVzz/h, for the isotope's tabulated quadrupole moment Q (Stone, IAEA, INDC(NDS)-0833, 2021). A site's number counts its element's sites in the structure's order."], "structure": {"cell": {"a": 21.079, "b": 4.056, "c": 12.24, "beta": 101.16}, "sites": [["La", "4i", 0.113, 0, 0.8668], ["La", "4i", 0.1142, 0, 0.5428], ["La", "4i", 0.1155, 0, 0.2049], ["Zn", "4i", 0.2514, 0, 0.0962], ["Zn", "4i", 0.2515, 0, 0.4039], ["As", "2a", 0, 0, 0], ["As", "2d", 0, 0.5, 0.5], ["As", "4i", 0.002, 0, 0.3344], ["As", "4i", 0.3218, 0, 0.605], ["As", "4i", 0.3223, 0, 0.9434], ["As", "4i", 0.3279, 0, 0.2753], ["As", "4i", 0.4983, 0, 0.833]], "relaxed_in": "r²SCAN", "starting_structure": "a guess, made by putting other elements into another crystal's structure, and relaxing or resizing it with learned potentials"}, "values": {"sites": {"La1": {"Vzz_1e21_V_per_m2": 5.62, "asymmetry": 0.45, "isotope": "139La", "quadrupole_coupling_size_MHz": 28.0, "highest_NQR_line_MHz": 5.87}, "La2": {"Vzz_1e21_V_per_m2": 5.9, "asymmetry": 0.37, "isotope": "139La", "quadrupole_coupling_size_MHz": 29.4, "highest_NQR_line_MHz": 6.2}, "La3": {"Vzz_1e21_V_per_m2": 2.41, "asymmetry": 0.64, "isotope": "139La", "quadrupole_coupling_size_MHz": 12.0, "highest_NQR_line_MHz": 2.46}, "Zn1": {"Vzz_1e21_V_per_m2": -2.68, "asymmetry": 0.53, "isotope": "67Zn", "quadrupole_coupling_size_MHz": 7.9, "highest_NQR_line_MHz": 2.26}, "Zn2": {"Vzz_1e21_V_per_m2": -2.62, "asymmetry": 0.67, "isotope": "67Zn", "quadrupole_coupling_size_MHz": 7.73, "highest_NQR_line_MHz": 2.16}, "As1": {"Vzz_1e21_V_per_m2": -30.1, "asymmetry": 0.37, "Vzz_axis": "at 90° to its shortest bond (to As)", "isotope": "75As", "quadrupole_coupling_size_MHz": 226, "highest_NQR_line_MHz": 116}, "As2": {"Vzz_1e21_V_per_m2": -30.7, "asymmetry": 0.41, "Vzz_axis": "at 90° to its shortest bond (to As)", "isotope": "75As", "quadrupole_coupling_size_MHz": 231, "highest_NQR_line_MHz": 118}, "As3": {"Vzz_1e21_V_per_m2": -30.3, "asymmetry": 0.4, "Vzz_axis": "at 90° to its shortest bond (to As)", "isotope": "75As", "quadrupole_coupling_size_MHz": 228, "highest_NQR_line_MHz": 117}, "As4": {"Vzz_1e21_V_per_m2": -6.1, "asymmetry": 0.1, "Vzz_axis": "at 72° to its shortest bond (to Zn)", "isotope": "75As", "quadrupole_coupling_size_MHz": 45.9, "highest_NQR_line_MHz": 23.0}, "As5": {"Vzz_1e21_V_per_m2": -6.42, "asymmetry": 0.13, "Vzz_axis": "at 72° to its shortest bond (to Zn)", "isotope": "75As", "quadrupole_coupling_size_MHz": 48.3, "highest_NQR_line_MHz": 24.2}, "As6": {"Vzz_1e21_V_per_m2": -11.7, "asymmetry": 0.09, "Vzz_axis": "along b", "isotope": "75As", "quadrupole_coupling_size_MHz": 88.0, "highest_NQR_line_MHz": 44.0}, "As7": {"Vzz_1e21_V_per_m2": -29.7, "asymmetry": 0.44, "Vzz_axis": "at 90° to its shortest bond (to As)", "isotope": "75As", "quadrupole_coupling_size_MHz": 223, "highest_NQR_line_MHz": 115}}}, "ground_state": {"method": "r²SCAN", "program": "dft", "energy_above_hull_meV_per_atom": 16, "magnetic_order": "none"}, "notes_on_the_results": {"notes": ["By Löwdin's projections, As1's p orbital along the axis of Vzz holds 1.42 electrons, and the two across it 1.02 each on average; As2's p orbital along the axis of Vzz holds 1.41 electrons, and the two across it 1.02 each on average; As3's p orbital along the axis of Vzz holds 1.41 electrons, and the two across it 1.02 each on average. These counts move charge from anions to cations, so they compare only between sites with like neighbours, and to about 0.03 electron. In our tests such counts followed large changes of a gradient, but not always those of about 10%.", "At La1, La2, La3, Zn1 and Zn2, a coarser mesh of k-points may change the gradient by up to a quarter, or by 0.04 × 10²¹ V/m² where it is small."]}, "run_times": {"this_property": ["r²SCAN single point with electric field gradients, 2 runs (22 atoms): 26 s (192 k-points) and 46 s (480 k-points) on 16 vCPUs (AMD EPYC).", "r²SCAN single point (22 atoms, 192 k-points): 86 s on 16 vCPUs (Intel Xeon).", "Together these used 42 vCPU-minutes."]}}